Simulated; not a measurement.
{"step": "CH2CHC* → CHCHC* + H*", "face": "Ir(100)", "about": "Part of a network of reactions for the thermal atomic layer deposition of Ir on itself. The slab was cut from the crystal at rev-vdW-DF2's lattice (a = 3.859 Å), and is 7.7 Å thick, with its lowest 60% of atoms held. In rev-vdW-DF2 its surface energy is 22% above that of the lowest face that was tried, (111). In rev-vdW-DF2's tests of this slab with Cl, CO and an adatom, a finer k-mesh than the energies' moved an energy of adsorption by up to 0.009 eV (0.5%), a wider cell (where the site was the same) by 0.02 eV (0.9%), and more held layers by 0.06 eV (3.3%), where the percentages are of those energies' mean size. This face is as it was cut. A real clean Ir(100) takes on a denser, nearly hexagonal top layer, which many adsorbates undo, and which wasn't calculated.", "method": "Plane-wave PAW DFT in our DFT code. rev-vdW-DF2 made the structures and vibrations, from starts that learned potentials proposed, and r²SCAN+rVV10, optB88-vdW and RPBE are single points on those structures. optB88-vdW is close kin to rev-vdW-DF2, so their agreement shows little, and RPBE has no dispersion, so it binds large fragments too weakly. A star marks what is adsorbed. Each fragment is alone in its cell on a clean face, where a film that grows is crowded and rough. Energies are electronic, with no zero-point energy unless they say so. The slab is Ir80, with its lowest 48 atoms held, in a cell of 1.19 nm² by 25 Å, with a dipole correction. Its k-mesh is 2×2 shifted for structures and 3×3 shifted for energies, which are extrapolated from a Gaussian smearing of 0.2 eV. Each energy had a search for lower electronic states. rev-vdW-DF2's also tested for a magnet, and the other methods have spin only where it found one. Wavenumbers are with the slab held still, so by the reduced mass the stretch of a bond to one of its atoms is too low, by up to about half where that atom is much the lighter. Reactants and products are each at their lowest found, and apart, from runs that aren't among those timed here. Atoms count as bonded within 1.22 times the sum of their covalent radii plus 0.1 Å, and hollows of different stacking aren't told apart.", "search": "The learned potential PET-MAD began 18 scans and 40 guesses with the bonds half made, and refined the lowest, which it also tried at 24 other places. Another learned potential climbed from 32 copies of the lowest tops. DFT tried 1 of the lowest paths, and a lower one may exist. Moves between sites and conformers are taken to be faster than the step. One calculator jumped between all these structures, which is the likely cause of any warning on its trajectory's energy.", "known_errors": ["Against 15 barriers of small molecules on Ru, Rh, Ir and NiAl, derived from measurements (three are those of functionals that match molecular beams, one of them RPBE), the mean absolute error was 0.41 eV (46% of the mean size) in rev-vdW-DF2, 0.50 (55%) in r²SCAN+rVV10, 0.35 (39%) in optB88-vdW and 0.16 (18%) in RPBE. On average rev-vdW-DF2 put the 7 from the gas 0.56 eV (77%) too low, the 5 splittings on the surface 0.29 eV (31%) too low and the 3 recombinations 0.28 eV (22%) too high. In rev-vdW-DF2, 29 differences between them of over 0.2 eV (0.87 on average) were 58% off, and 86% had the right sign. So rev-vdW-DF2 missed our pass mark (0.2 eV and 25%, with differences under 50% off and 85% right in sign). RPBE met it. Trends between faces are barely tested. No measured case had a halogen, a precursor or a large ligand, or was on Mo or a silicide.", "A random 162 steps were searched again on PET-MAD alone, about three times as hard and from another seed. In rev-vdW-DF2 its top was over 0.1 eV lower (about 14% of a typical barrier) in 24, and that much higher in 11. Only 10 of the lower ones were converged saddles that lead to the products, and those were at most 0.5 eV lower.", "As a test of the program alone, VASP made r²SCAN+rVV10 single points on the same structures for 1099 steps of smaller fragments without spin. Its barriers differed from our DFT code's by a mean 0.004 eV (0.6% of their mean size), and by at most 0.03."], "outcome": "The top is a saddle that was converged on DFT's forces, with a negative curvature along its mode. DFT relaxations from its two sides gave the structures before and after it. Those could stop at 0.05 eV/Å, so either may be a shelf and no true minimum.", "top_above_the_reactants_eV": {"rev-vdW-DF2": 0.53, "r²SCAN+rVV10": 0.51, "optB88-vdW": 0.58, "RPBE": 0.62, "range": "0.11 eV, 20% of their mean size (0.07 eV without RPBE)"}, "reaction_energy_eV": {"rev-vdW-DF2": -0.19, "r²SCAN+rVV10": -0.26, "optB88-vdW": -0.14, "RPBE": -0.09, "range": "0.17 eV, 100% of their mean size (0.12 eV without RPBE)", "signs": "agree"}, "rates": {"about": "By transition-state theory, at kT/h over the highest in free energy of the top and the two sides, with no tunnelling, diffusion or count of equivalent paths. Where two fragments meet, a constant is per site, and is to be multiplied by both coverages. The adsorbate's atoms vibrate harmonically on a rigid slab, with imaginary modes and those under 50 cm⁻¹ raised to that, which understates the entropy of what is loosely bound.", "°C": [200, 300, 400], "forward": {"rev-vdW-DF2_zero_point_change_to_the_top_eV": -0.12, "rev-vdW-DF2_prefactor_over_the_top_at_300_°C_per_s": "4.6e+12", "log10_rate_constant_per_s": {"rev-vdW-DF2": [8.3, 9.1, 9.6], "r²SCAN+rVV10": [8.4, 9.2, 9.8], "optB88-vdW": [7.7, 8.6, 9.3], "RPBE": [7.3, 8.3, 9.0], "range": [1.1, 0.9, 0.8], "range_without_RPBE": [0.7, 0.6, 0.5]}}, "backward": {"rev-vdW-DF2_zero_point_change_to_the_top_eV": 0.01, "rev-vdW-DF2_prefactor_over_the_top_at_300_°C_per_s": "7.9e+12", "log10_rate_constant_per_s": {"rev-vdW-DF2": [5.1, 6.5, 7.5], "r²SCAN+rVV10": [4.6, 6.0, 7.1], "optB88-vdW": [5.1, 6.5, 7.5], "RPBE": [5.3, 6.6, 7.6], "range": [0.7, 0.6, 0.5], "range_without_RPBE": [0.5, 0.5, 0.4]}}}, "in_rev-vdW-DF2": {"apart": {"CH2CHC*": "C to 2 Ir; C to 1 Ir (×2)", "CHCHC*": "C to 2 Ir (×2); C to 1 Ir", "H*": "H to 2 Ir"}, "along_the_path": {"before": {"eV_against_the_top_on_the_structures_mesh": -0.04, "parting_C4–H5_Å": 1.2, "bonded": "C to 2 Ir (×2); C to 1 Ir; H to 1 Ir"}, "top": {"eV_against_the_top_on_the_structures_mesh": 0.0, "parting_C4–H5_Å": 1.41, "bonded": "C to 2 Ir (×2); C to 1 Ir; H to 1 Ir"}, "after": {"eV_against_the_top_on_the_structures_mesh": -0.65, "parting_C4–H5_Å": 2.73, "bonded": "C to 2 Ir (×2); C to 1 Ir; H to 2 Ir"}}, "at_the_top": {"bonds_to_the_slab_Å": {"C1–Ir(s)": [1.94, 1.94], "C2–Ir(s)": [2.3], "C4–Ir(s)": [2.15, 2.16], "H5–Ir(s)": [1.68]}, "own_bonds_Å": {"C1–C2": 1.44, "C2–H3": 1.09, "C2–C4": 1.43, "C4–H6": 1.09}, "bader_charge_e": -0.37, "bader_charges_e": {"C1": -0.32, "C2": -0.06, "H3": 0.09, "C4": -0.22, "H5": 0.04, "H6": 0.09}, "work_function_eV": {"clean": 5.81, "with_it": 5.24}, "d_band_centre_of_the_bonded_atoms_when_clean_eV": -2.02, "largest_move_of_a_slab_atom_Å": 0.22, "wavenumbers_cm-1": "604i 167 296 347 436 486 581 599 698 802 938 1039 1130 1205 1316 1889 3054 3066", "structure_Å": "C1 0.00 0.00 1.32; C2 -0.47 1.16 2.03; H3 -1.20 1.05 2.84; C4 0.17 2.40 1.74; H5 1.58 2.24 1.81; H6 0.03 3.27 2.39; Ir(s) -1.34 -0.63 0.07; Ir(s) 1.45 -0.54 0.15; Ir(s) -1.30 2.23 0.17; Ir(s) 1.59 2.27 0.13"}}, "run_times": ["a search for a fragment's poses with the learned potential PET-MAD (86 atoms): 498 s on 16 vCPUs (AMD EPYC).", "a search for a step's saddles with the learned potential PET-MAD (86 atoms): 1,062 s on 16 vCPUs (Intel Xeon).", "rev-vdW-DF2 search for a saddle and its ends in our DFT code, with the learned potential PET-MAD choosing the steps (86 atoms): 848 s on 16 vCPUs (Intel Xeon).", "rev-vdW-DF2 relaxation of a slab in our DFT code (80 atoms): 58 s on 16 vCPUs (Intel Xeon).", "rev-vdW-DF2 single point on a slab in our DFT code, with a search for lower electronic states, 3 runs (80 to 86 atoms): 29 to 641 s each on 16 vCPUs (AMD EPYC).", "r²SCAN+rVV10 single point on a slab in our DFT code, with a search for lower electronic states, 2 runs (80 to 86 atoms): 193 to 659 s each on 16 vCPUs (AMD EPYC, Intel Xeon).", "optB88-vdW single point on a slab in our DFT code, with a search for lower electronic states, 2 runs (80 to 86 atoms): 49 to 86 s each on 16 vCPUs (AMD EPYC).", "RPBE single point on a slab in our DFT code, with a search for lower electronic states, 2 runs (80 to 86 atoms): 56 to 116 s each on 16 vCPUs (AMD EPYC, Intel Xeon).", "searches for saddles and their ends with a learned potential, and not DFT (86 atoms): 16 s on one shared H100.", "rev-vdW-DF2 force constants of an adsorbate by finite differences in our DFT code (86 atoms): 900 s on 16 vCPUs (AMD EPYC)."]}